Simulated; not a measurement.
{"formula": "NbO(PO4)", "space_group": "P4/n", "property": "effective masses", "method": {"name": "r²SCAN without spin–orbit coupling or phonons, as the bare bands' conductivity masses, averaged over each edge's carriers at 300 K", "program": "The DFT code and BoltzTraP2 26.3.1", "known_error": "In our tests against HSE06 with spin–orbit coupling, r²SCAN's mean masses were 8% off for the electrons of 12 semiconductors and 13% off for the holes of nine, which were mostly too light."}, "notes": ["A carrier's mass is the harmonic mean over directions.", "The distance to the next band is the least at one k-point, among the states within 0.1 eV of the edge.", "The remaining notes are on the crystal's structure and ground state.", "In a wide-gap oxide of Ti, V, Nb, Ta, Mo or W, the gap in r²SCAN is typically 0 to 15% below the measured edge of absorption, by our tests."], "caution": "Some of these results are doubtful; see the notes after them.", "structure": {"origin_choice": 2, "cell": {"a": 6.419, "c": 4.103}, "sites": [["Nb", "2c", 0.25, 0.25, 0.2813], ["P", "2a", 0.25, 0.75, 0], ["O", "2c", 0.25, 0.25, 0.7098], ["O", "8g", 0.0561, 0.7302, 0.786]], "relaxed_in": "r²SCAN", "starting_structure": "a measured one from the Crystallography Open Database"}, "values": {"electron_mass_mₑ": 2.6, "electron_masses_by_direction_mₑ": {"in the ab plane": 2.0, "along c": 7.8}, "electron_density_of_states_mass_mₑ": 5.0, "effective_density_of_conduction_states_at_300_K_per_cm3": 2.8e+20, "conduction_bottom_at": "M", "distance_to_the_next_conduction_band_eV": 0.0, "hole_mass_mₑ": 2.5, "hole_masses_by_direction_mₑ": {"in the ab plane": 3.0, "along c": 2.0}, "hole_density_of_states_mass_mₑ": 6.8, "effective_density_of_valence_states_at_300_K_per_cm3": 4.5e+20, "valence_top_at": "Γ", "distance_to_the_next_valence_band_eV": 0.0}, "ground_state": {"method": "r²SCAN", "program": "dft", "energy_above_hull_meV_per_atom": 0, "magnetic_order": "none"}, "notes_on_the_results": {"notes": ["Two bands meet at the conduction bottom.", "HSE06 puts the valence top at R, so the holes' masses may differ from these."]}, "run_times": {"this_property": ["r²SCAN single point with band energies, 2 runs (14 atoms, 54 k-points): 9 s (bands at 1 k-point) and 13 s (bands at 49 k-points) on 4 vCPUs (AMD EPYC).", "r²SCAN single point with band energies, 4 runs (14 atoms, 54 k-points): from 8 s (bands at 320 k-points) to 11 s (bands at 289 k-points) on 16 vCPUs (AMD EPYC), summing to 37 s.", "BoltzTraP2, band interpolation and Boltzmann transport (14 atoms, 9 bands, 560 irreducible k-points): 6 s on 4 vCPUs (Intel Xeon).", "Together these used 12 vCPU-minutes."]}}